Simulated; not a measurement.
{"formula": "KNiGa2(PO4)3·2H2O", "space_group": "C2/c", "property": "phonon spectrum", "method": {"name": "harmonic phonons by finite displacements in r²SCAN+U", "program": "The DFT code for the forces and phonopy 4.13 for the interpolation, with our own scripts for the force constants and sums", "known_error": "In our tests of r²SCAN on magnetic insulators, mostly with a U, the highest optical frequency at Γ, without any longitudinal shift, was typically 1% from the measured one and at worst 35% (17 crystals), and the entropy, which lacks the spins' part, up to 22% too low (4)."}, "notes": ["The force constants are from frozen waves at 6 distinct wavevectors, on a superlattice that is at least 16 Å across.", "The LO–TO splitting is from Born charges and ε∞ found by perturbation theory with PBEsol+U, on the crystal as relaxed in PBEsol+U, with a U of 6.2 eV on Ni, so the longitudinal modes and the highest frequency are less sure than the rest.", "The optical frequencies at Γ are without the shift of the longitudinal modes.", "The sums over the modes are given whether or not the crystal survives to each temperature, and leave out anharmonicity, thermal expansion and the spins' part.", "An instability between the calculated wavevectors could be missed, as could a weak one to a uniform strain.", "The Debye temperature is that of a Debye spectrum with the same mean frequency, and can lie far from the usual one, which rests on the sound waves.", "The dispersion's lines are in the reciprocal axes of the conventional cell, and run from Γ up to the wave that doubles the primitive cell. A point with * is interpolated, which is least sure for the lowest branches, and can make a real mode imaginary. At ζ = 0 the longitudinal modes have their shift for that direction. Only the lowest and the highest modes are listed, and … stands for the rest.", "Wavevectors q are in the reciprocal axes of the conventional cell.", "The remaining notes are on the crystal's structure and ground state.", "In our tests on oxides of divalent Mn or Ni, the gap in r²SCAN with a U was mostly too narrow, by up to 1.8 eV.", "r²SCAN+U can choose the wrong magnetic order, or give one to a crystal that really has none."], "caution": "The crystal's structure or ground state is in some doubt; see the notes after the results.", "structure": {"cell": {"a": 13.237, "b": 10.138, "c": 8.839, "beta": 107.56}, "sites": [["K", "4e", 0, 0.1356, 0.25], ["Ni", "4e", 0, 0.7748, 0.25], ["Ga", "8f", 0.172, 0.4248, 0.5687], ["H", "8f", 0.1403, 0.2763, 0.0462], ["H", "8f", 0.1436, 0.128, 0.9975], ["P", "4e", 0, 0.5014, 0.25], ["P", "8f", 0.2095, 0.1265, 0.6806], ["O", "8f", 0.0576, 0.4086, 0.3852], ["O", "8f", 0.0737, 0.4007, 0.7004], ["O", "8f", 0.099, 0.1005, 0.6905], ["O", "8f", 0.0966, 0.2037, 0.9878], ["O", "8f", 0.2049, 0.4098, 0.1606], ["O", "8f", 0.2243, 0.0426, 0.5433], ["O", "8f", 0.2372, 0.2716, 0.6591]], "relaxed_in": "r²SCAN+U (U = 2.4 eV on Ni)", "starting_structure": "a measured one from the Crystallography Open Database"}, "values": {"has_imaginary_modes": false, "highest_frequency_cm-1": 3584, "optical_frequencies_at_gamma_cm-1": [44, 44, 75, 78, 81, 87, 96, 103, 104, 108, 109, 114, 121, 125, 125, 127, 129, 132, 146, 152, 156, 157, 161, 162, 169, 172, 177, 180, 184, 184, 196, 196, 197, 206, 208, 213, 216, 217, 218, 224, 226, 228, 229, 234, 240, 241, 243, 250, 258, 269, 269, 277, 280, 312, 312, 313, 326, 329, 333, 341, 344, 347, 364, 365, 397, 405, 417, 425, 428, 434, 437, 447, 450, 453, 468, 493, 496, 499, 502, 513, 517, 521, 521, 543, 543, 545, 551, 552, 553, 562, 567, 568, 572, 584, 584, 587, 593, 665, 666, 672, 692, 692, 705, 738, 743, 747, 756, 808, 814, 821, 825, 961, 965, 977, 983, 994, 1002, 1004, 1004, 1007, 1011, 1020, 1037, 1040, 1051, 1053, 1072, 1083, 1104, 1105, 1135, 1146, 1148, 1150, 1158, 1655, 1655, 1667, 1667, 3420, 3423, 3425, 3432, 3561, 3563, 3564, 3568], "highest_longitudinal_frequency_at_gamma_cm-1": 3584, "frequencies_at_zone_boundary_cm-1": {"q = (1, 0, 0)": [36, 47, 58, 73, 74, 83, 84, 84, 89, 96, 99, 102, 104, 106, 107, 112, 114, 120, 122, 136, 142, 145, 146, 153, 161, 162, 165, 167, 170, 173, 176, 184, 187, 194, 194, 197, 202, 207, 211, 214, 215, 217, 230, 232, 232, 235, 241, 242, 242, 243, 246, 256, 264, 264, 265, 295, 306, 318, 325, 334, 338, 342, 344, 347, 360, 360, 374, 396, 405, 409, 422, 430, 433, 436, 443, 453, 453, 466, 494, 498, 499, 503, 511, 514, 532, 535, 536, 544, 547, 547, 554, 558, 560, 562, 567, 568, 575, 586, 595, 599, 669, 670, 670, 682, 694, 714, 732, 745, 750, 758, 812, 816, 817, 825, 976, 978, 979, 984, 1000, 1001, 1002, 1007, 1009, 1010, 1015, 1039, 1040, 1054, 1059, 1081, 1082, 1102, 1124, 1141, 1144, 1157, 1161, 1165, 1655, 1660, 1667, 1667, 3423, 3423, 3423, 3440, 3562, 3562, 3567, 3570], "q = (1/2, 1/2, 1/2)": [40, 43, 61, 68, 70, 73, 80, 81, 84, 95, 100, 102, 108, 111, 114, 117, 118, 126, 126, 129, 141, 144, 144, 147, 155, 159, 163, 173, 178, 179, 184, 190, 191, 193, 198, 202, 202, 210, 210, 212, 215, 221, 222, 222, 229, 232, 238, 238, 242, 245, 248, 256, 266, 269, 275, 283, 314, 315, 320, 331, 333, 339, 342, 347, 359, 367, 380, 381, 402, 407, 419, 432, 442, 443, 448, 451, 452, 456, 496, 498, 500, 507, 513, 516, 527, 529, 542, 545, 546, 549, 553, 555, 563, 565, 566, 568, 584, 585, 591, 598, 668, 670, 673, 683, 696, 704, 740, 749, 751, 755, 811, 816, 819, 824, 969, 970, 976, 984, 1000, 1003, 1004, 1010, 1016, 1020, 1024, 1029, 1042, 1054, 1054, 1078, 1085, 1105, 1132, 1138, 1145, 1153, 1159, 1160, 1655, 1657, 1667, 1667, 3420, 3424, 3425, 3437, 3562, 3563, 3567, 3572], "q = (1/2, 1/2, 0)": [40, 44, 48, 66, 72, 74, 79, 87, 94, 94, 101, 101, 106, 107, 113, 113, 115, 125, 130, 132, 135, 145, 146, 152, 156, 158, 169, 172, 176, 176, 178, 188, 189, 192, 199, 202, 202, 208, 209, 212, 212, 217, 229, 229, 232, 233, 233, 234, 244, 248, 249, 251, 260, 262, 271, 292, 308, 316, 321, 329, 336, 341, 343, 344, 351, 364, 372, 401, 404, 411, 425, 428, 435, 443, 444, 453, 458, 460, 497, 498, 501, 502, 514, 518, 526, 527, 539, 543, 545, 550, 550, 555, 563, 564, 575, 575, 577, 580, 594, 596, 669, 672, 677, 679, 695, 713, 738, 742, 751, 752, 812, 813, 822, 822, 964, 974, 979, 984, 998, 1001, 1006, 1007, 1008, 1009, 1033, 1033, 1040, 1044, 1065, 1081, 1085, 1100, 1127, 1142, 1151, 1152, 1154, 1166, 1656, 1657, 1667, 1667, 3420, 3422, 3428, 3438, 3562, 3563, 3568, 3576], "q = (1, 0, 1/2)": [42, 42, 69, 69, 75, 75, 80, 80, 86, 86, 101, 101, 108, 108, 114, 114, 118, 118, 129, 129, 138, 138, 146, 146, 151, 151, 159, 159, 175, 175, 183, 183, 198, 198, 202, 202, 208, 208, 210, 210, 216, 216, 222, 222, 237, 237, 246, 246, 250, 250, 255, 255, 265, 265, 281, 281, 312, 312, 321, 321, 346, 346, 347, 347, 367, 367, 376, 376, 400, 400, 428, 428, 433, 433, 448, 448, 458, 458, 498, 498, 502, 502, 511, 511, 537, 537, 540, 540, 546, 546, 552, 552, 561, 561, 572, 572, 579, 579, 598, 598, 669, 669, 676, 676, 701, 701, 740, 740, 758, 758, 811, 811, 824, 824, 975, 975, 983, 983, 1004, 1004, 1006, 1006, 1016, 1016, 1028, 1028, 1039, 1039, 1061, 1061, 1100, 1100, 1134, 1134, 1146, 1146, 1165, 1165, 1657, 1657, 1667, 1667, 3421, 3421, 3431, 3431, 3563, 3563, 3567, 3567], "q = (0, 0, 1/2)": [45, 45, 60, 60, 72, 72, 78, 78, 95, 95, 99, 99, 108, 108, 108, 108, 124, 124, 134, 134, 140, 140, 155, 155, 157, 157, 167, 167, 171, 171, 183, 183, 189, 189, 203, 203, 208, 208, 212, 212, 214, 214, 228, 228, 229, 229, 236, 236, 243, 243, 260, 260, 268, 268, 272, 272, 320, 320, 328, 328, 333, 333, 343, 343, 353, 353, 383, 383, 403, 403, 434, 434, 438, 438, 452, 452, 461, 461, 495, 495, 502, 502, 516, 516, 520, 520, 544, 544, 548, 548, 554, 554, 563, 563, 574, 574, 581, 581, 592, 592, 670, 670, 684, 684, 696, 696, 746, 746, 753, 753, 814, 814, 820, 820, 965, 965, 983, 983, 998, 998, 1008, 1008, 1016, 1016, 1036, 1036, 1043, 1043, 1077, 1077, 1100, 1100, 1125, 1125, 1150, 1150, 1158, 1158, 1656, 1656, 1667, 1667, 3421, 3421, 3435, 3435, 3561, 3561, 3567, 3567]}, "dispersion_cm-1": {"(ζ, 0, 0)": {"ζ = 0": [0, 0, 0, 44, 53, 75, 81, 84, 87, 96, 103, 104, 107, 109, 114, 123, 125, "…", 3435, 3561, 3563, 3564, 3571], "ζ = 1/2*": [40, 42, 44, 57, 68, 75, 81, 84, 86, 91, 99, 100, 102, 108, 112, "…", 3438, 3561, 3563, 3566, 3570], "ζ = 1": [36, 47, 58, 73, 74, 83, 84, 84, 89, 96, 99, 102, 104, 106, 107, "…", 3440, 3562, 3562, 3567, 3570]}, "(0, ζ, 0)": {"ζ = 0": [0, 0, 0, 44, 44, 75, 78, 81, 87, 96, 103, 107, 108, 111, 114, 121, 125, "…", 3442, 3561, 3563, 3568, 3584], "ζ = 1/2*": [40, 42, 51, 58, 72, 81, 83, 84, 93, 93, 99, 101, 102, 108, 111, 112, "…", 3441, 3562, 3563, 3568, 3578], "ζ = 1": [36, 47, 58, 73, 74, 83, 84, 84, 89, 96, 99, 102, 104, 106, 107, "…", 3440, 3562, 3562, 3567, 3570]}, "(0, 0, ζ)": {"ζ = 0": [0, 0, 0, 44, 54, 75, 80, 81, 87, 96, 103, 104, 107, 109, 114, 122, 125, "…", 3438, 3561, 3563, 3564, 3568], "ζ = 1/4*": [33, 34, 44, 51, 63, 73, 76, 81, 89, 96, 100, 104, 106, 109, 116, "…", 3437, 3561, 3562, 3565, 3568], "ζ = 1/2": [45, 45, 60, 60, 72, 72, 78, 78, 95, 95, 99, 99, 108, 108, 108, 108, 124, 124, 134, 134, 140, 140, 155, 155, 157, 157, 167, 167, 171, 171, "…", 1667, 1667, 3421, 3421, 3435, 3435, 3561, 3561, 3567, 3567]}}, "density_of_states": {"bin_width_cm-1": 200, "percent_of_modes": [23, 22, 21, 7, 6, 13, 0, 0, 3, 0, 0, 0, 0, 0, 0, 0, 0, 5]}, "mean_frequency_cm-1": 667, "mean_frequency_by_element_cm-1": {"K": 79, "Ni": 210, "Ga": 251, "H": 1706, "P": 649, "O": 508}, "debye_temperature_of_the_mean_frequency_K": 1280, "widest_gap_cm-1": 1753, "branch_groups": [{"branches": 56, "range_cm-1": [0, 296], "kinetic_energy_percent": {"O": 54, "Ga": 17, "K": 11}}, {"branches": 22, "range_cm-1": [302, 472], "kinetic_energy_percent": {"O": 79}}, {"branches": 22, "range_cm-1": [493, 601], "kinetic_energy_percent": {"O": 63, "H": 17, "P": 16}}, {"branches": 6, "range_cm-1": [665, 715], "kinetic_energy_percent": {"O": 63, "P": 21, "H": 13}}, {"branches": 4, "range_cm-1": [732, 759], "kinetic_energy_percent": {"H": 76, "O": 19}}, {"branches": 4, "range_cm-1": [808, 825], "kinetic_energy_percent": {"H": 93}}, {"branches": 4, "range_cm-1": [961, 986], "kinetic_energy_percent": {"O": 69, "P": 30}}, {"branches": 20, "range_cm-1": [994, 1167], "kinetic_energy_percent": {"O": 70, "P": 29}}, {"branches": 2, "range_cm-1": [1655, 1660], "kinetic_energy_percent": {"H": 93}}, {"branches": 2, "range_cm-1": [1667, 1667], "kinetic_energy_percent": {"H": 93}}, {"branches": 4, "range_cm-1": [3420, 3443], "kinetic_energy_percent": {"H": 95}}, {"branches": 4, "range_cm-1": [3561, 3584], "kinetic_energy_percent": {"H": 94}}], "zero_point_energy_meV_per_atom": 124.1, "vibrational_free_energy_meV_per_atom": {"50 K": 124, "100 K": 122, "200 K": 115, "298 K": 101, "600 K": 30, "1000 K": -112}, "vibrational_entropy_J_per_K_mol_atoms": {"50 K": 1.3, "100 K": 4.4, "200 K": 10.6, "298 K": 16.0, "600 K": 28.5, "1000 K": 39.4}, "isochoric_heat_capacity_J_per_K_mol_atoms": {"50 K": 2.6, "100 K": 6.5, "200 K": 11.8, "298 K": 15.2, "600 K": 20.2, "1000 K": 22.4}, "isochoric_specific_heat_at_298_K_J_per_g_K": 0.681, "mean_on_site_force_constant_N_per_m": {"K": 18, "Ni": 197, "Ga": 350, "H": 268, "P": 1025, "O": 395}, "rms_displacement_along_one_axis_at_298_K_Å": {"K": 0.221, "Ni": 0.086, "Ga": 0.073, "H": 0.172, "P": 0.076, "O": 0.104}, "rms_displacement_along_one_axis_at_0_K_Å": {"K": 0.081, "Ni": 0.043, "Ga": 0.037, "H": 0.139, "P": 0.041, "O": 0.061}, "rms_displacement_by_axis_at_298_K_Å": {"K": {"a": 0.214, "b": 0.14, "c": 0.251}, "Ni": {"a": 0.078, "b": 0.084, "c": 0.091}, "Ga": {"a": 0.076, "b": 0.071, "c": 0.072}, "H": {"a": 0.187, "b": 0.16, "c": 0.18}, "P": {"a": 0.073, "b": 0.078, "c": 0.072}, "O": {"a": 0.105, "b": 0.1, "c": 0.107}}}, "ground_state": {"method": "r²SCAN+U", "program": "dft", "energy_above_hull_meV_per_atom": 0, "magnetic_order": "ferromagnetic", "kind_of_order_is_decided_in_this_method": false}, "notes_on_the_results": {"notes": ["The zone's boundary is listed only where a wave doubles the cell. The softest mode there has 78% of its kinetic energy on K and 15% on O. K moves furthest.", "The forces are those of its calculated ferromagnetic order at 0 K.", "The remaining notes are on the crystal's structure and ground state.", "The magnetic order is undecided, since the lowest states are too close to rank with confidence.", "The gap depends on the order: in r²SCAN+U and on the same k-points, another state, with opposed spins and no net moment, has a gap that is 0.06 eV wider."]}, "run_times": {"this_property": ["r²SCAN+U single point, 344 runs (spin-polarised): from 27 s (50 atoms, 32 k-points) to 7.3 min (100 atoms, 16 k-points) on 16 vCPUs, summing to 12 h.", "PBEsol+U single point, 2 runs (50 atoms, spin-polarised): 8 s (18 k-points) and 49 s (72 k-points) on 16 vCPUs.", "PBEsol+U relaxation (50 atoms, 18 k-points, spin-polarised, 6 steps): 42 s on 16 vCPUs (Intel Xeon).", "PBEsol+U single point with band energies, 2 runs (50 atoms, 72 k-points, spin-polarised): 29 s (bands at 5 k-points) and 72 s (bands at 59 k-points) on 16 vCPUs (Intel Xeon).", "PBEsol+U DFPT permittivity and Born charges with their ground state (50 atoms, 18 k-points, further k-points of its own for the field's response, spin-polarised): 2.3 min on 16 vCPUs (Intel Xeon).", "phonopy, phonon spectrum and thermal properties from given force constants (50 atoms): 41 s on 4 vCPUs (Intel Xeon).", "phonopy, phonon density of states from given force constants (50 atoms): 5 s on 4 vCPUs (Intel Xeon).", "phonopy, phonon dispersion from given force constants (50 atoms): 2 s on 4 vCPUs (AMD EPYC).", "Together these used 189 vCPU-hours."]}}